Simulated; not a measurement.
{"reaction": "BH2(CF3) → BH2 + CF3", "what": "Loss of CF3 from (trifluoromethyl)borane as a radical, in the gas", "ligands": {"CF3": "trifluoromethyl"}, "about": "Each species is calculated as one uncharged molecule in vacuum, in its lowest form found, whatever its form in a real solid, liquid or vapour. Molecules are chosen to fill series, and some have never been made.", "series": ["Loss of CF3 from MH2(CF3) as a radical, in the gas", "Loss of X from BH2X as a radical, in the gas", "Loss of CF3 from B(CF3)Z2 as a radical, in the gas"], "method": {"program": "The DFT code, in Gaussian basis sets, with all electrons and scalar relativity (X2C).", "structures": "Shapes, conformers and spins were searched with the learned potential OrbMol-v2. The lowest few of each spin were then relaxed in PBE0-D3(BJ), which also gave the harmonic vibrations. That used x2c-TZVPPall on C and H, and the energies' basis on other atoms.", "energies": "Single points on those structures, each with a search for lower electronic states, in x2c-TZVPPall (quadruple zeta from K on) with added diffuse functions, and with no counterpoise correction. Open shells are unrestricted, and so is a singlet where that lowers it. Each species has the spin that is lowest in ωB97M-V, which is the main method. ωB97M(2) is a double hybrid.", "CCSD(T)": "On restricted Hartree–Fock orbitals, in x2c-TZVPPall, plus MP2's change on going to x2c-QZVPPall with added diffuse functions. Hf to Hg instead have cc-pwCVTZ-PP and cc-pwCVQZ-PP, with core potentials. The valence is correlated, with any shells just under it, and the rest is frozen. It isn't extrapolated to a complete basis.", "thermal_terms": "An ideal gas at 1 bar, of rigid rotors with PBE0-D3(BJ)'s unscaled harmonic vibrations. The entropy of modes under about 100 cm⁻¹ is damped by Grimme's formula. Only one conformer counts, so entropies and free energies of floppy molecules are rough. All the methods share these terms, and the spin–orbit shift.", "charges_and_bond_orders": "Intrinsic charges and spin populations come from the DFT code's own form of intrinsic atomic orbitals, and bond orders are Wiberg–Mayer indices in similar orbitals.", "spin_orbit_coupling": "Only degenerate radicals' first-order lowering is counted, from their PBE0 orbitals, or for a free atom from the DFT code's built-in PBE atom."}, "check_against_measurements": "This reaction counts as unchecked, as the check had too few cases like it. On 36 measured main-group bond enthalpies (nearly all to H, halogens or alkyls, and none of them to Ga or In), ωB97M-V is off by a mean of 10 kJ/mol (3.1%), and passes the marks that were set beforehand.", "check_of_the_search": "Of 139 random reactions that were searched again, with 2.5 times the effort and other random starts, 0 of 263 species and 2 of 32 saddles came out over 4 kJ/mol lower. The largest fall in a barrier was 41 kJ/mol (13%). The reaction enthalpies moved by a mean of 0.1 kJ/mol (0.04%). That leaves out 1 whose repeat hadn't ended.", "products_less_reactants": {"enthalpy_at_298_K_kJ_per_mol": {"ωB97M-V": 440.6, "PBE0-D3(BJ)": 413.5, "r²SCAN-D4": 399.7, "ωB97M(2)": 434.4, "CCSD(T)": 428.9}, "agreement": "The 5 values agree on its sign. They span 41 kJ/mol, or 9% of ωB97M-V's.", "its_parts_kJ_per_mol": {"ωB97M-V electronic energy": 455.8, "spin–orbit shift": 0.0, "PBE0-D3(BJ) zero-point energy": -20.3, "heating to 298 K": 5.1}, "PBE0-D3(BJ)_entropy_at_298_K_J_per_mol_K": 153, "ωB97M-V_Gibbs_energy_at_1_bar_kJ_per_mol": {"298 K": 395, "500 K": 364, "700 K": 333}, "D3(BJ)_dispersion's_part_of_PBE0's_value_kJ_per_mol": 3.3}, "the_broken_bond_in_PBE0-D3(BJ)": {"ligand": "CF3", "distances_Å": {"B–C": 1.596}, "bond_order": 0.94, "relaxed_force_constant_N_per_m": 349, "ligand's_intrinsic_charge_e": -0.15, "ligand's_Bader_charge_e": -0.73, "electronic_energy_to_part_the_unrelaxed_fragments_kJ_per_mol": 449, "their_relaxation_afterwards_kJ_per_mol": {"the rest": -1, "the ligand": -19}}, "ceilings_on_the_rate": {"method": "A rough ceiling, as no path was searched: the equilibrium constant, times the rate at which the two products would rejoin if every collision of hard spheres 5 Å across did so, and at most kT/h. A barrier to rejoining, a change of spin or the need to line up makes the real rate lower, perhaps by powers of ten. It's the forward rate alone, in the high-pressure limit, so a small molecule at a reactor's pressure can be far slower, and a surface far faster. The rates aren't checked against measurements, and an error of 10 kJ/mol changes one 8-fold at 300 °C. The methods share their entropies, whose error can be tenfold too, and isn't in the spread.", "200 °C": {"log10_of_the_rate_per_s": {"ωB97M-V": -30.5, "PBE0-D3(BJ)": -27.5, "r²SCAN-D4": -26.0, "ωB97M(2)": -29.9, "CCSD(T)": -29.2}, "spread_across_methods_in_powers_of_ten": 4.5, "in_ωB97M-V": {"set_by": "the products' parting", "ΔH_kJ_per_mol": 440, "log10_of_the_prefactor_of_exp(−ΔH/RT)_per_s": 18.1}}, "300 °C": {"log10_of_the_rate_per_s": {"ωB97M-V": -22.1, "PBE0-D3(BJ)": -19.6, "r²SCAN-D4": -18.4, "ωB97M(2)": -21.5, "CCSD(T)": -21.0}, "spread_across_methods_in_powers_of_ten": 3.7, "in_ωB97M-V": {"set_by": "the products' parting", "ΔH_kJ_per_mol": 440, "log10_of_the_prefactor_of_exp(−ΔH/RT)_per_s": 18.0}}, "400 °C": {"log10_of_the_rate_per_s": {"ωB97M-V": -16.2, "PBE0-D3(BJ)": -14.1, "r²SCAN-D4": -13.0, "ωB97M(2)": -15.7, "CCSD(T)": -15.2}, "spread_across_methods_in_powers_of_ten": 3.2, "in_ωB97M-V": {"set_by": "the products' parting", "ΔH_kJ_per_mol": 439, "log10_of_the_prefactor_of_exp(−ΔH/RT)_per_s": 17.9}}}, "species": [{"species": "BH2(CF3)", "name": "(trifluoromethyl)borane", "formula": "CH2BF3", "spin": "singlet", "starts_relaxed": {"by the learned potential": 24, "by DFT, until clearly higher": 4}, "in_PBE0-D3(BJ)": {"bonds_to_the_centre": [{"ligand": "H", "count": 2, "distances_Å": {"B–H": 1.187}, "bond_order": 0.98, "relaxed_force_constant_N_per_m": 394, "ligand's_intrinsic_charge_e": 0.05}, {"ligand": "CF3", "count": 1, "distances_Å": {"B–C": 1.596}, "bond_order": 0.94, "relaxed_force_constant_N_per_m": 349, "ligand's_intrinsic_charge_e": -0.15}], "angles_degrees": {"C–B–H": [118], "H–B–H": [123]}, "centre's_charge_e": {"intrinsic": 0.05, "Bader": 1.93}, "dipole_moment_D": 1.88, "highest_filled_level_eV": -10.14, "orbital_gap_eV": 7.38, "zero_point_energy_kJ_per_mol": 90.3, "entropy_at_298_K_J_per_mol_K": 305, "strongest_harmonic_infrared_bands_[cm⁻¹,km/mol]": [[1002, 121], [1099, 173], [1179, 301], [1341, 60], [2752, 68]], "atoms_Å": "B 0.000 0.000 0.000; H -0.750 -0.686 0.613; H -0.332 0.663 -0.927; F 2.088 -1.037 -0.339; C 1.547 -0.031 0.393; F 1.796 -0.301 1.683; F 2.227 1.085 0.096"}}, {"species": "BH2", "name": "boron dihydride", "formula": "H2B", "spin": "doublet", "⟨S²⟩_in_ωB97M-V": 0.751, "starts_relaxed": {"by the learned potential": 8, "by DFT, until clearly higher": 3}, "in_PBE0-D3(BJ)": {"bonds_to_the_centre": [{"ligand": "H", "count": 2, "distances_Å": {"B–H": 1.191}, "bond_order": 1.0, "relaxed_force_constant_N_per_m": 385, "ligand's_intrinsic_charge_e": 0.03}], "angles_degrees": {"H–B–H": [129]}, "centre's_charge_e": {"intrinsic": -0.07, "Bader": 1.27}, "centre's_intrinsic_spin_population": 1.02, "dipole_moment_D": 0.5, "highest_filled_level_eV": -6.16, "orbital_gap_eV": 3.82, "zero_point_energy_kJ_per_mol": 37.8, "entropy_at_298_K_J_per_mol_K": 194, "strongest_harmonic_infrared_bands_[cm⁻¹,km/mol]": [[978, 8], [2583, 14], [2755, 93]], "atoms_Å": "B 0.000 0.000 0.000; H -1.164 -0.142 0.206; H 0.718 -0.601 -0.736"}}, {"species": "CF3", "name": "trifluoromethyl radical", "formula": "CF3", "smiles": "F[C](F)F", "spin": "doublet", "⟨S²⟩_in_ωB97M-V": 0.752}], "run_times": ["search over shapes, conformers and spins, with the learned potential OrbMol-v2, 3 runs (3 to 7 atoms): 11 to 25 s each on 4 vCPUs (AMD EPYC).", "PBE0-D3(BJ) relaxations and vibrations, in the DFT code, 3 runs (3 to 7 atoms): 25 to 99 s each on 4 vCPUs (AMD EPYC).", "single points in four functionals, with PBE0's charges and bond orders, in the DFT code, 3 runs (3 to 7 atoms): 10 to 37 s each on 4 vCPUs (AMD EPYC).", "CCSD(T) in a triple-zeta basis, and MP2 in a quadruple-zeta one, in the DFT code (7 atoms): 22 s on 8 vCPUs (AMD EPYC).", "CCSD(T) in a triple-zeta basis, and MP2 in a quadruple-zeta one, in the DFT code, 2 runs (3 to 4 atoms): 8 to 17 s each on 4 vCPUs (AMD EPYC).", "PBE0-D3(BJ) single points of the two unrelaxed fragments, in the DFT code (3 atoms): 7 s on 4 vCPUs (AMD EPYC)."]}